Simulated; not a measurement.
{"material": "perovskite CaTiO₃ with 2 Ba for Ca and 2 Zr for Ti in 8 formula units, with its cations in a quasi-random order, stress-free", "wanted": "its permittivity, soft modes and gap, as a capacitor's dielectric", "series": ["perovskite ATiO₃ with 2 Ba for A and 2 Zr for Ti in 8 formula units, with its cations in a quasi-random order, stress-free: A changes", "perovskite CaTiO₃ with 2 M for Ca and 2 Zr for Ti in 8 formula units, with its cations in a quasi-random order, stress-free: M changes", "perovskite CaTiO₃ with n times 1 Ba for Ca and 1 Zr for Ti, with its cations in a quasi-random order, stress-free: the share changes", "perovskite CaTiO₃ with 2 Ba for Ca and 2 M for Ti in 8 formula units, with its cations in a quasi-random order, stress-free: M changes", "perovskite CaTiO₃ with 2 Ba for Ca in 8 formula units, made neutral, with its cations in a quasi-random order, stress-free: what makes it neutral changes"], "method": "Plane-wave PAW DFT in VASP 6.6.1 (a patched build, r10), at 0 K and without spin, in a neutral periodic cell, Ca₆Ba₂Ti₆Zr₂O₂₄. It has a cutoff of 600 eV, mostly the GW potentials, a correction for Pulay stress, and 8 k-points, moved a quarter of a step off Γ. Its cations' order is the one in that cell whose pair correlations are nearest to a random alloy's. The learned potential PET-MAD searched for distortions from 34 shaken starts, and PBEsol relaxed its lowest 2 minima and went on from the lowest. As the cell repeats, its added Ba and Zr atoms form endless rows of sites under 4 Å apart. Each functional relaxed the atoms and the lattice itself, and went on downhill wherever a vibration at Γ was unstable, alone or with a strain, whose stiffness was taken from the learned potential. So only distortions with this cell's period were tried. Force constants are by central differences: along all 117 directions in PBEsol, and along the soft and polar ones (18 in r²SCAN+rVV10 and 19 in the LDA) in the others, with PBEsol's between the rest. Optical permittivities and Born charges are by perturbation theory, which VASP doesn't have for meta-GGAs. So each permittivity that is labelled r²SCAN+rVV10 has that functional's structure and forces, but PBEsol's optical part and Born charges on that structure. For fields of 1 MV/cm, the atoms are relaxed at fixed strain under the field's forces on their zero-field Born charges, with the symmetry that the field leaves. Gaps are on a finer mesh through Γ. A hybrid's is for the r²SCAN+rVV10 structure, as PBEsol's gap there plus the hybrid's change from it on a coarse mesh. The dielectric-dependent hybrid is PBE0 with its share of exact exchange set to 1 over PBEsol's mean optical permittivity there.", "definitions": "Permittivities are relative and at fixed strain, for one domain with classical ions at 0 K, and have no part from moving walls, hopping defects or carriers. a, b and c are the conventional axes of the ideal perovskite structure, as this cell deforms them. Where it shears them, values along a, b and c are along the three perpendicular directions that lie nearest to them. A mean is a third of the trace. A numerical range is for every force constant being 0.1 eV/Å² stiffer or softer, and a permittivity is given as over a value where a direction that carries a dipole is too flat to resolve. The permittivity between two fields is the change in electric displacement over the change in field, each applied to the relaxed cell. An axis's soft mode is the lowest transverse vibration that gives at least a tenth of the ions' permittivity along it, or else the one that gives most. Where several give about a tenth, a slight change in the forces can change which that is. A negative frequency is an imaginary one. A polar distortion is one that allows a polarisation which the ions on their ideal sites wouldn't, and may be only a dopant's off-centring. Shifts are from the nearest ideal sites, less the anions' mean shift. Their polarisation has no part from the electrons, and includes that of the atoms that move around a dopant or vacancy, which isn't ferroelectricity. Space groups hold within 0.012 Å, and coordinations are Hoppe's effective ones. A cell's framework is the bonds of the cations on Ti's sites, up to 1.3 times each one's mean length. The cell counts as its phase while it keeps most of the ideal framework's bonds, gains few others, and keeps roughly its shape, so it may be tilted, distorted, or rebuilt around a dopant.", "known_errors": ["Against measurements, where the first method is judged by marks that were set beforehand. In these checks alone, a cell with any polar distortion counts as having a 1/ε of 0, since none of the measured crystals is ferroelectric.", "1/ε of titanates and KTaO₃ at room temperature, in r²SCAN+rVV10, PBEsol and the LDA: 5 values are off by a mean 46%, 61% and 32%, or with signs −43%, −61% and −12% (mark 20%). That misses. Scored again afterwards, with each polar cell's own permittivity: 5 values are off by a mean 36%, 42% and 32%, or with signs −33%, −41% and −12%.", "1/ε of rutile, titanates and BaZrO₃ under 50 K, in r²SCAN+rVV10, PBEsol and the LDA: 6 values are off by a mean 32%, 49% and 31%, or with signs −27%, −49% and −2.7% (mark 20%). That misses.", "1/ε between undoped oxides or their axes, in r²SCAN+rVV10, PBEsol and the LDA: 20 changes are off by 23%, 24% and 26% of their mean size (mark 50%); the sign is right in 20, 20 and 20 of 20 (mark 80%). That passes. Scored again afterwards, with each polar cell's own permittivity: 20 changes are off by 24%, 26% and 26% of their mean size; the sign is right in 20, 19 and 20 of 20.", "1/ε with doping or alloying, in rutile, perovskites and MgO, where Al in rutile has only a sign, in r²SCAN+rVV10, PBEsol and the LDA: 7 changes are off by 132%, 122% and 136% of their mean size (mark 50%); the sign is right in 8, 5 and 7 of 10 (mark 80%). That misses. Scored again afterwards, with each polar cell's own permittivity: 7 changes are off by 62%, 72% and 63% of their mean size; the sign is right in 8, 6 and 7 of 10.", "Whether a crystal, alloy or strained film is ferroelectric when cold, in r²SCAN+rVV10, PBEsol and the LDA: it's right in 17, 15 and 17 of 19 (mark 80%). That passes.", "SrTiO₃'s permittivity between ±1 MV/cm at room temperature, from a fit that is probably extrapolated, and which of two directions in rutile a field lowers more, in r²SCAN+rVV10, PBEsol and the LDA: 1 value is off by 39%, 54% and 17%, or with signs 39%, 54% and 17% (mark 30%); the sign is right in 1, 1 and 1 of 1 (mark 100%). That misses.", "Undoped oxides' soft modes at room temperature, in r²SCAN+rVV10, PBEsol and the LDA: 11 values are off by a mean 17%, 27% and 15%, or with signs −14%, −27% and −9% (mark 15%). That misses.", "Undoped oxides' lattice constants at room temperature, in r²SCAN+rVV10, PBEsol and the LDA: 12 values are off by a mean 0.2%, 0.3% and 1.2%, or with signs −0.2%, −0.3% and −1.2% (mark 0.5%). That passes.", "Undoped oxides' optical permittivity, which for the first method is PBEsol's on its structure, in r²SCAN+rVV10, PBEsol and the LDA: 7 values are off by a mean 15%, 16% and 15%, or with signs 15%, 16% and 15% (mark 10%). That misses.", "Undoped oxides' gaps, mostly optical ones, in HSE06, the dielectric-dependent hybrid, r²SCAN+rVV10, PBEsol and the LDA: 18 values are off by a mean 8%, 6%, 29%, 42% and 40%, or with signs −2.6%, 3.0%, −29%, −42% and −40% (mark 10%); 11 changes are off by 38%, 20%, 38%, 48% and 43% of their mean size (mark 50%); the sign is right in 10, 11, 10, 9 and 10 of 11 (mark 80%). That passes.", "Undoped CaTiO₃'s permittivity in r²SCAN+rVV10 is about 290 to 590 along its axes, against a measured 170 at room temperature (quoted by Železný and others).", "A ferroelectric cell's permittivity is that of one frozen domain. So a dopant or strain that makes it more polar can lower it here, and yet raise it at room temperature, by bringing the Curie point nearer. No such permittivity has a check against measurements.", "A finer k-mesh moved a soft mode's force constant by up to 0.1 eV/Å² in rutile, anatase and SrTiO₃, which is about 3% of a permittivity of 100, and 30% of one of 1,000. Equivalent axes can differ by as much. Four cases were repeated whole on finer meshes, which moved their gaps by under 1%.", "In the first 63 repeats in Quantum ESPRESSO, with other potentials, PBEsol's 1/ε differed by a median 3%. Soft crystals differed more: KTaO₃'s permittivity was about 330 here and 2,500 there, and BaO's 109 and 75.", "A doped cell is one arrangement, and not an average over them. So the arrangement, and the cell's shape, can decide the sign of a change, and of a trend with the share.", "The learned potential slightly favours polar forms. Of the first 135 cells that were searched again from another seed, two ended lower, by 1 and 4 meV per formula unit. "], "doubts": ["Some of these results are doubtful; see the notes after them."], "static_permittivity_along_a_b_c": {"r²SCAN+rVV10": [94.4, 94.4], "PBEsol": [32.0, 97.9, 97.9], "LDA": [33.5, 78.3, 78.3]}, "principal_static_permittivities": {"r²SCAN+rVV10": [30.4, 91.9, 97.3], "PBEsol": [31.6, 96.1, 100], "LDA": [33.1, 76.6, 80.6]}, "optical_permittivity_along_a_b_c": {"PBEsol on the r²SCAN+rVV10 structure": [5.22, 5.58, 5.58], "PBEsol": [5.22, 5.56, 5.56], "LDA": [5.36, 5.65, 5.65]}, "along c (the most polarisable axis in PBEsol)": {"static_permittivity's_numerical_range": {"r²SCAN+rVV10": [88.5, 101], "PBEsol": [91.3, 106], "LDA": [74.2, 83.3]}, "permittivity_between_fields_of_±1_MV_per_cm": {"r²SCAN+rVV10": 107, "PBEsol": 116, "LDA": 78.6}, "polarisation_gained_in_each_field_uC_per_cm2": {"r²SCAN+rVV10": [6.63, 12.13], "PBEsol": [6.78, 13.67], "LDA": [6.05, 7.7]}, "energy_stored_in_each_field_J_per_cm3": {"r²SCAN+rVV10": [3.07, 7.18], "PBEsol": [3.11, 8.6], "LDA": [2.89, 4.01]}}, "soft_mode_along_a_b_c_per_cm": {"r²SCAN+rVV10": [96, 84, 84], "PBEsol": [94, 76, 76], "LDA": [96, 95, 95]}, "its_share_of_the_ions'_permittivity": {"r²SCAN+rVV10": [0.18, 0.12, 0.12], "PBEsol": [0.14, 0.12, 0.12], "LDA": [0.19, 0.17, 0.17]}, "the_cell's_lowest_and_highest_optical_vibration_per_cm": {"PBEsol": [76, 804]}, "gap_eV": {"r²SCAN+rVV10": 3.06, "PBEsol": 2.66, "LDA": 2.66, "HSE06": 4.22, "dielectric-dependent hybrid": 4.34}, "dielectric-dependent_hybrid's_share_of_exact_exchange": 0.183, "space_group": {"r²SCAN+rVV10": "Cc, with a polar distortion", "PBEsol": "Cc, with a polar distortion", "LDA": "Cc, with a polar distortion"}, "a_b_c_A": {"r²SCAN+rVV10": [3.973, 3.903, 3.903], "PBEsol": [3.971, 3.893, 3.893], "LDA": [3.913, 3.861, 3.861]}, "angles_deg": {"r²SCAN+rVV10": [90.0, 90.2, 89.8], "PBEsol": [90.0, 90.2, 89.8], "LDA": [90.0, 90.2, 89.8]}, "volume_per_formula_unit_A3": {"r²SCAN+rVV10": 60.51, "PBEsol": 60.18, "LDA": 58.32}, "mean_polar_shift_of_Ti_along_a_b_c_A": {"r²SCAN+rVV10": [-0.195, -0.046, 0.046], "PBEsol": [-0.2, -0.049, 0.049], "LDA": [-0.177, -0.048, 0.048]}, "mean_angle_at_the_anions_that_join_octahedra_deg": {"r²SCAN+rVV10": 156.1, "PBEsol": 155.6, "LDA": 155.3}, "what_explains_them_in_r²SCAN+rVV10": {"by_element": {"Ba": {"mean_bond_A": 2.79, "shortest_bond_A": 2.571, "coordination": 10.4, "largest_shift_A": 0.08, "mean_PBEsol_born_charge_along_a_b_c_e": [2.77, 2.73, 2.73]}, "Ca": {"mean_bond_A": 2.49, "shortest_bond_A": 2.311, "coordination": 7.6, "largest_shift_A": 0.5, "mean_PBEsol_born_charge_along_a_b_c_e": [2.56, 2.5, 2.5]}, "Ti": {"mean_bond_A": 1.933, "shortest_bond_A": 1.806, "coordination": 5.2, "largest_shift_A": 0.23, "mean_PBEsol_born_charge_along_a_b_c_e": [5.41, 6.21, 6.21]}, "Zr": {"mean_bond_A": 2.075, "shortest_bond_A": 2.023, "coordination": 5.9, "largest_shift_A": 0.12, "mean_PBEsol_born_charge_along_a_b_c_e": [5.88, 6.34, 6.34]}, "O": {"largest_shift_A": 0.57, "mean_PBEsol_born_charge_along_a_b_c_e": [-2.71, -2.93, -2.93]}}, "framework's_bonds": {"ideal": 48, "lost": 0, "new": 0}, "valence_edge": {"over_the_mean_potential_at_the_oxygen_cores_eV": 121.88, "elements'_shares": {"O": 0.96}}, "conduction_edge": {"over_the_mean_potential_at_the_oxygen_cores_eV": 124.93, "elements'_shares": {"Ti": 0.84, "Zr": 0.07, "O": 0.06}}}, "changes": {"from": "perovskite CaTiO₃, stress-free", "1000 over the mean static permittivity": {"r²SCAN+rVV10": 11.7, "PBEsol": 13.0, "LDA": 10.6, "methods_agree_on_the_sign": "yes", "note": "In PBEsol this change is only an estimate, since a direction in the cell that it's compared with is too flat to resolve. With a force constant of 0.02 eV/Å² there, 1000 over that cell's permittivity is 0.2, but it could be from 0 to 0.9."}, "the permittivity between fields of ±1 MV/cm along the most polarisable axis": {"r²SCAN+rVV10": -84.0, "PBEsol": -92.0, "LDA": -70.4, "methods_agree_on_the_sign": "yes"}, "the gap, in eV": {"r²SCAN+rVV10": 0.22, "PBEsol": 0.23, "LDA": 0.24, "HSE06": 0.25, "dielectric-dependent hybrid": 0.48, "methods_agree_on_the_sign": "yes"}}, "r²SCAN+rVV10_structure": {"cell_A": [[7.946, 0.011, -0.011], [0.011, 7.806, 0.003], [-0.011, 0.003, 7.806]], "fractional_positions": {"Ba": "0.0077 0.9931 0.0046; 0.5077 0.9954 0.0069", "Ca": "0.9942 0.9860 0.4943; 0.9488 0.5048 0.0109; 0.9740 0.5063 0.4964; 0.4488 0.9891 0.4952; 0.4942 0.5057 0.0140; 0.4740 0.5036 0.4937", "Ti": "0.2322 0.2578 0.2521; 0.2383 0.7330 0.2506; 0.2360 0.7358 0.7510; 0.7360 0.2490 0.2642; 0.7383 0.7494 0.2670; 0.7322 0.7479 0.7422", "Zr": "0.2479 0.2598 0.7506; 0.7479 0.2494 0.7402", "O": "0.2963 0.2454 0.0116; 0.0109 0.2877 0.2082; 0.2282 0.0052 0.2829; 0.2135 0.3023 0.4918; 0.0013 0.3061 0.7955; 0.2149 0.9915 0.7154; 0.2757 0.7615 0.0020; 0.0084 0.7127 0.2282; 0.3015 0.5039 0.2352; 0.2303 0.7188 0.4985; 0.0127 0.6941 0.7731; 0.3271 0.5118 0.7646; 0.7149 0.2846 0.0085; 0.5127 0.2269 0.3059; 0.7757 0.9980 0.2385; 0.8271 0.2354 0.4882; 0.5013 0.2045 0.6939; 0.7963 0.9884 0.7546; 0.7282 0.7171 0.9948; 0.5084 0.7718 0.2873; 0.7303 0.5015 0.2812; 0.8015 0.7648 0.4961; 0.5109 0.7918 0.7123; 0.7135 0.5082 0.6977"}}, "notes_on_the_results": {"doubts": ["In PBEsol a field of 1 MV/cm polarises it over 50% more than its static permittivity would, so it's probably driven into or near another form, and may not come back.", "In r²SCAN+rVV10, PBEsol and the LDA the cell is polar, so its permittivity may be a frozen ferroelectric's, and far from that at room temperature."]}, "run_times": ["a search with the learned potential PET-MAD, 3 runs (20 to 40 atoms): 70 to 369 s each on 16 vCPUs (AMD EPYC, Intel Xeon).", "PBEsol relaxation in VASP, 3 runs (40 atoms): 263 to 831 s each on 32 vCPUs (AMD EPYC).", "PBEsol forces on displaced atoms in VASP, 7 runs (40 atoms): 1,154 to 2,382 s each on 32 vCPUs (AMD EPYC, Intel Xeon).", "r²SCAN+rVV10 relaxation in VASP (40 atoms): 1,272 s on 32 vCPUs (Intel Xeon).", "PBEsol permittivity and Born charges by perturbation theory in VASP, 2 runs (40 atoms): 1,834 to 2,288 s each on 32 vCPUs (AMD EPYC, Intel Xeon).", "r²SCAN+rVV10 forces on displaced atoms in VASP, 5 runs (40 atoms): 808 to 1,862 s each on 32 vCPUs (AMD EPYC, Intel Xeon).", "r²SCAN+rVV10 relaxation under constant forces in VASP, 4 runs (40 atoms): 943 to 1,798 s each on 32 vCPUs (AMD EPYC, Intel Xeon).", "r²SCAN+rVV10 levels on a fine mesh in VASP (40 atoms): 659 s on 32 vCPUs (AMD EPYC).", "PBEsol relaxation under constant forces in VASP, 2 runs (40 atoms): 616 to 780 s each on 32 vCPUs (AMD EPYC, Intel Xeon).", "PBEsol levels on a fine mesh in VASP, 2 runs (40 atoms): 564 to 659 s each on 32 vCPUs (AMD EPYC).", "LDA relaxation in VASP (40 atoms): 314 s on 32 vCPUs (AMD EPYC).", "LDA forces on displaced atoms in VASP, 3 runs (40 atoms): 420 to 1,134 s each on 32 vCPUs (AMD EPYC).", "LDA permittivity and Born charges by perturbation theory in VASP (40 atoms): 2,424 s on 32 vCPUs (Intel Xeon).", "LDA relaxation under constant forces in VASP, 2 runs (40 atoms): 337 to 419 s each on 32 vCPUs (AMD EPYC, Intel Xeon).", "LDA levels on a fine mesh in VASP (40 atoms): 443 s on 32 vCPUs (AMD EPYC).", "HSE06 single point in VASP, 3 runs (20 to 40 atoms): 317 to 1,089 s each on 32 vCPUs (AMD EPYC, Intel Xeon).", "dielectric-dependent hybrid single point in VASP (40 atoms): 901 s on 32 vCPUs (Intel Xeon).", "PBEsol relaxation in VASP, 6 runs (20 atoms): 103 to 1,376 s each on 16 vCPUs (AMD EPYC, Intel Xeon).", "PBEsol forces on displaced atoms in VASP, 3 runs (20 atoms): 582 to 1,087 s each on 16 vCPUs (AMD EPYC).", "r²SCAN+rVV10 relaxation in VASP, 3 runs (20 atoms): 630 to 1,271 s each on 16 vCPUs (AMD EPYC, Intel Xeon).", "PBEsol permittivity and Born charges by perturbation theory in VASP, 2 runs (20 atoms): 784 to 872 s each on 16 vCPUs (AMD EPYC).", "r²SCAN+rVV10 forces on displaced atoms in VASP, 5 runs (20 atoms): 498 to 1,099 s each on 16 vCPUs (AMD EPYC, Intel Xeon).", "LDA relaxation in VASP, 2 runs (20 atoms): 141 to 296 s each on 16 vCPUs (AMD EPYC).", "LDA forces on displaced atoms in VASP, 3 runs (20 atoms): 151 to 623 s each on 16 vCPUs (AMD EPYC).", "PBEsol levels on a fine mesh in VASP, 2 runs (20 atoms): 107 to 147 s each on 16 vCPUs (Intel Xeon)."]}